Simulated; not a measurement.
{"formula": "MgInGaSe4", "space_group": "I-4", "property": "large polarons", "method": {"name": "r²SCAN+rVV10, by Fröhlich's model and Feynman's solution of it, from the band masses, the Born charges and the vibrations at Γ, with the response to a field in r²SCAN", "program": "dft", "known_error": "In our tests on six simple semiconductors and halides, the electrons' coupling lay within 20% of the value that follows from measurements in five (listed by Devreese, arXiv:cond-mat/0004497) and was half of it in CuCl (whose measured phonon we took from memory), and holes, edges of d or f bands and compounds of Pb, Bi or Po weren't tested."}, "notes": ["Spin–orbit coupling is left out. Where an edge is made of the levels of In or Se, other than s levels, it can change that carrier's mass severalfold, and the other values change with the mass.", "Masses are in electron masses, at the polar phonons' energy from each band edge, and α is the Fröhlich coupling. The model leaves out short-range forces, which can trap a carrier whatever its α.", "The remaining notes are on the crystal's structure and ground state.", "The gap in r²SCAN+rVV10 is typically 20 to 30% too narrow, by our tests."], "structure": {"cell": {"a": 5.873, "c": 10.936}, "sites": [["Mg", "2a", 0, 0, 0], ["In", "2b", 0, 0, 0.5], ["Ga", "2c", 0, 0.5, 0.25], ["Se", "8g", 0.2461, 0.2509, 0.8594]], "relaxed_in": "r²SCAN+rVV10", "starting_structure": "a calculated one from the Alexandria database"}, "values": {"electron_frohlich_coupling": 0.601, "electron_polaron_binding_meV": 17, "electron_polaron_mass_m_e": 0.23, "hole_frohlich_coupling": 1.83, "hole_polaron_binding_meV": 53, "hole_polaron_mass_m_e": null, "mean_longitudinal_polar_phonon_meV": 28}, "ground_state": {"method": "r²SCAN+rVV10", "program": "dft", "energy_above_hull_meV_per_atom": 7, "magnetic_order": "none"}, "notes_on_the_results": {"notes": ["ε∞ is 5.80 and ε₀ is 8.78, and 1/ε∞ − 1/ε₀, as a mean over directions, is 0.0586. The longitudinal polar modes that screen most lie between 11 and 38 meV. One mean stands for them only roughly.", "Electrons, at Γ: the conductivity mass is 0.21, and α uses ⟨√m⟩² = 0.21. Summed over the polar modes, α is 0.60, and with a mean phonon of 28 meV the length √(ħ/2mω) is 25.6 Å. The polaron is bound by 17.1 meV, and its mass is 0.23.", "Holes, at Γ: the conductivity mass is 1.5, and α uses ⟨√m⟩² = 1.9, over 3 bands. Summed over the polar modes, α is 1.83, and with a mean phonon of 28 meV the length √(ħ/2mω) is 8.4 Å. The polaron is bound by 53.0 meV, and its mass is 2.3. With the band's anisotropy, the coupling adds to the polaron's mass, to first order, as α = 2.33 would in a round band. The bands' mixing, which is left out, would make the polaron heavier. By direction and band, the masses run from about 0.21 to 19 or more, so one mass stands for them only roughly. The conductivity mass and the polaron's mass are unsure, since they depend on how the band is interpolated and averaged between the calculated directions. The band is no ellipsoid, and by a rough estimate its warping could change the polaron's mass by over a fifth. So the polaron's mass counts as no value.", "Each band within 0.12 eV of an edge is calculated out to 0.4 Å⁻¹ from it, and interpolated smoothly between the calculated directions. The conductivity mass is from the carriers' mean squared speed in those bands, by Boltzmann's weights. Their kT is set to two fifths of the phonons' energy, so that a parabolic band's current would be carried at that energy.", "For the coupling and the range of masses, a band is taken as a parabola in each direction, which understates α and the polaron's mass where it flattens further out. Where it doesn't reach the phonons' energy, the parabola is fitted where it comes nearest to that, and is rough. In the coupling, a split-off band counts by its Boltzmann factor at 300 K, or is left out if it's over 0.04 eV away and flat in some direction. A polaron's mass is the conductivity mass times the factor that Feynman's whole solution gives for the ellipsoid that best fits its band."]}, "run_times": {"this_property": ["r²SCAN+rVV10 finite-difference Γ-point phonons with their ground state (7 atoms, 75 k-points): 27 s on 16 vCPUs (AMD EPYC).", "r²SCAN DFPT permittivity and Born charges with their ground state (7 atoms, 75 k-points, further k-points of its own for the field's response): 22 s on 16 vCPUs (AMD EPYC).", "r²SCAN+rVV10 single point with band energies, 3 runs (7 atoms, 4×4×4 k-mesh): from 8 s (bands at 15 k-points) to 15 s (bands at 49 k-points) on 4 vCPUs (Intel Xeon), summing to 36 s.", "r²SCAN+rVV10 single point with band energies (7 atoms, 4×4×4 k-mesh, bands at 169 k-points): 57 s on 4 vCPUs (Intel Xeon).", "Together these used 19 vCPU-minutes."]}}